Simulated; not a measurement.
{"series": "Responses to fields and strains: ZrO2 with n Ce on cation sites, in a cell of 32 formula units, with the dopants in quasi-random arrangement 3, stress-free", "what_changes": "the number n", "about": "These values are gathered from the members' own records, and the series may have further members that aren't given here. A pair of members is compared in the methods that have both. The methods disagree on it if two put it in opposite orders, each by more than any stated margin, and it's otherwise too close to tell if one is within that margin. Signs are counted likewise. A percentage is null where the mean size is within the margin. Agreement between methods doesn't show that they're right.", "quantities": [{"quantity": "the polar phase's mean static permittivity", "methods_and_checks": ["DFT, for one domain at 0 K, from structures that the learned potential PET-MAD proposed. Each functional has its own relaxations. Against measurements, the static permittivity of stress-free cells in r²SCAN+rVV10 had errors of −31 to +145% (8 values) in HfO2 and its alloys and −11 to +27% (6 values) in ZrO2 and its alloys."], "members": [{"member": "n = 0 (Zr32O64)", "r²SCAN+rVV10": 25.0, "r²SCAN": 25.8, "PBEsol": 26.4, "LDA": 24.5, "HSE06": 24.8}, {"member": "n = 2 (Zr30Ce2O64)", "r²SCAN+rVV10": 26.4, "r²SCAN": 27.2, "PBEsol": 27.8, "LDA": 26.0, "HSE06": 26.1}, {"member": "n = 4 (Zr28Ce4O64)", "r²SCAN+rVV10": 28.3, "r²SCAN": 29.2, "PBEsol": 30.0, "LDA": 28.6, "HSE06": 28.0}], "agreement": {"margin": 0.3, "all methods": {"on_each_member's_sign": {"agree": 3, "disagree": 0}, "on_each_pair's_order": {"agree": 3, "disagree": 0}}, "r²SCAN against r²SCAN+rVV10": {"on_each_member's_sign": {"agree": 3, "disagree": 0}, "on_each_pair's_order": {"agree": 3, "disagree": 0}, "mean_difference": 0.833, "mean_absolute_difference_as_percent_of_the_mean_size": 3.1, "mean_absolute_difference_in_changes_between_members_as_percent_of_their_mean_size": 3.0}, "PBEsol against r²SCAN+rVV10": {"on_each_member's_sign": {"agree": 3, "disagree": 0}, "on_each_pair's_order": {"agree": 3, "disagree": 0}, "mean_difference": 1.5, "mean_absolute_difference_as_percent_of_the_mean_size": 5.6, "mean_absolute_difference_in_changes_between_members_as_percent_of_their_mean_size": 9.1}, "LDA against r²SCAN+rVV10": {"on_each_member's_sign": {"agree": 3, "disagree": 0}, "on_each_pair's_order": {"agree": 3, "disagree": 0}, "mean_difference": -0.2, "mean_absolute_difference_as_percent_of_the_mean_size": 1.5, "mean_absolute_difference_in_changes_between_members_as_percent_of_their_mean_size": 24.2}, "HSE06 against r²SCAN+rVV10": {"on_each_member's_sign": {"agree": 3, "disagree": 0}, "on_each_pair's_order": {"agree": 3, "disagree": 0}, "mean_difference": -0.267, "mean_absolute_difference_as_percent_of_the_mean_size": 1.0, "mean_absolute_difference_in_changes_between_members_as_percent_of_their_mean_size": 3.0}}}, {"quantity": "the polar phase's e33, in C/m²", "methods_and_checks": ["DFT, for one domain at 0 K, from structures that the learned potential PET-MAD proposed. Each functional has its own relaxations. Signs are for an axis along the polarisation, as counted from the fluorite structure. This quantity wasn't checked against measurements in HfO2 or ZrO2."], "members": [{"member": "n = 0 (Zr32O64)", "r²SCAN+rVV10": -1.66, "r²SCAN": -1.48, "PBEsol": -1.56, "LDA": -1.78, "HSE06": -1.41}, {"member": "n = 2 (Zr30Ce2O64)", "r²SCAN+rVV10": -1.79, "r²SCAN": -1.57, "PBEsol": -1.67, "LDA": -1.92, "HSE06": -1.47}, {"member": "n = 4 (Zr28Ce4O64)", "r²SCAN+rVV10": -1.97, "r²SCAN": -1.68, "PBEsol": -1.81, "LDA": -2.13, "HSE06": -1.54}], "agreement": {"margin": 0.015, "all methods": {"on_each_member's_sign": {"agree": 3, "disagree": 0}, "on_each_pair's_order": {"agree": 3, "disagree": 0}}, "r²SCAN against r²SCAN+rVV10": {"on_each_member's_sign": {"agree": 3, "disagree": 0}, "on_each_pair's_order": {"agree": 3, "disagree": 0}, "mean_difference": 0.23, "mean_absolute_difference_as_percent_of_the_mean_size": 12.7, "mean_absolute_difference_in_changes_between_members_as_percent_of_their_mean_size": 35.5}, "PBEsol against r²SCAN+rVV10": {"on_each_member's_sign": {"agree": 3, "disagree": 0}, "on_each_pair's_order": {"agree": 3, "disagree": 0}, "mean_difference": 0.127, "mean_absolute_difference_as_percent_of_the_mean_size": 7.0, "mean_absolute_difference_in_changes_between_members_as_percent_of_their_mean_size": 19.4}, "LDA against r²SCAN+rVV10": {"on_each_member's_sign": {"agree": 3, "disagree": 0}, "on_each_pair's_order": {"agree": 3, "disagree": 0}, "mean_difference": -0.137, "mean_absolute_difference_as_percent_of_the_mean_size": 7.6, "mean_absolute_difference_in_changes_between_members_as_percent_of_their_mean_size": 12.9}, "HSE06 against r²SCAN+rVV10": {"on_each_member's_sign": {"agree": 3, "disagree": 0}, "on_each_pair's_order": {"agree": 3, "disagree": 0}, "mean_difference": 0.333, "mean_absolute_difference_as_percent_of_the_mean_size": 18.5, "mean_absolute_difference_in_changes_between_members_as_percent_of_their_mean_size": 58.1}}}, {"quantity": "the polar phase's d33 with its plane clamped, in pm/V", "methods_and_checks": ["DFT, for one domain at 0 K, from structures that the learned potential PET-MAD proposed. Each functional has its own relaxations. Signs are for an axis along the polarisation, as counted from the fluorite structure. This quantity wasn't checked against measurements in HfO2 or ZrO2."], "members": [{"member": "n = 0 (Zr32O64)", "r²SCAN+rVV10": -4.43, "r²SCAN": -3.9, "PBEsol": -4.29, "LDA": -4.76, "HSE06": -3.56}, {"member": "n = 2 (Zr30Ce2O64)", "r²SCAN+rVV10": -4.87, "r²SCAN": -4.2, "PBEsol": -4.66, "LDA": -5.21, "HSE06": -3.75}, {"member": "n = 4 (Zr28Ce4O64)", "r²SCAN+rVV10": -5.44, "r²SCAN": -4.55, "PBEsol": -5.06, "LDA": -5.74, "HSE06": -3.95}], "agreement": {"margin": 0.05, "all methods": {"on_each_member's_sign": {"agree": 3, "disagree": 0}, "on_each_pair's_order": {"agree": 3, "disagree": 0}}, "r²SCAN against r²SCAN+rVV10": {"on_each_member's_sign": {"agree": 3, "disagree": 0}, "on_each_pair's_order": {"agree": 3, "disagree": 0}, "mean_difference": 0.697, "mean_absolute_difference_as_percent_of_the_mean_size": 14.2, "mean_absolute_difference_in_changes_between_members_as_percent_of_their_mean_size": 35.6}, "PBEsol against r²SCAN+rVV10": {"on_each_member's_sign": {"agree": 3, "disagree": 0}, "on_each_pair's_order": {"agree": 3, "disagree": 0}, "mean_difference": 0.243, "mean_absolute_difference_as_percent_of_the_mean_size": 5.0, "mean_absolute_difference_in_changes_between_members_as_percent_of_their_mean_size": 23.8}, "LDA against r²SCAN+rVV10": {"on_each_member's_sign": {"agree": 3, "disagree": 0}, "on_each_pair's_order": {"agree": 3, "disagree": 0}, "mean_difference": -0.323, "mean_absolute_difference_as_percent_of_the_mean_size": 6.6, "mean_absolute_difference_in_changes_between_members_as_percent_of_their_mean_size": 4.0}, "HSE06 against r²SCAN+rVV10": {"on_each_member's_sign": {"agree": 3, "disagree": 0}, "on_each_pair's_order": {"agree": 3, "disagree": 0}, "mean_difference": 1.16, "mean_absolute_difference_as_percent_of_the_mean_size": 23.6, "mean_absolute_difference_in_changes_between_members_as_percent_of_their_mean_size": 61.4}}}, {"quantity": "the tetragonal phase's mean static permittivity", "methods_and_checks": ["DFT, for one domain at 0 K, from structures that the learned potential PET-MAD proposed. Each functional has its own relaxations. Against measurements, the static permittivity of stress-free cells in r²SCAN+rVV10 had errors of −31 to +145% (8 values) in HfO2 and its alloys and −11 to +27% (6 values) in ZrO2 and its alloys."], "members": [{"member": "n = 0 (Zr32O64)", "r²SCAN+rVV10": 48.7, "r²SCAN": 56.8, "PBEsol": 51.5, "LDA": 40.2, "HSE06": 52.3}, {"member": "n = 2 (Zr30Ce2O64)", "r²SCAN+rVV10": 47.3, "r²SCAN": 55.5, "PBEsol": 49.5, "LDA": 38.8, "HSE06": 51.6}, {"member": "n = 4 (Zr28Ce4O64)", "r²SCAN+rVV10": 46.1, "r²SCAN": 54.4, "PBEsol": 47.6, "LDA": 37.3, "HSE06": 50.9}], "agreement": {"margin": 0.4, "all methods": {"on_each_member's_sign": {"agree": 3, "disagree": 0}, "on_each_pair's_order": {"agree": 3, "disagree": 0}}, "r²SCAN against r²SCAN+rVV10": {"on_each_member's_sign": {"agree": 3, "disagree": 0}, "on_each_pair's_order": {"agree": 3, "disagree": 0}, "mean_difference": 8.2, "mean_absolute_difference_as_percent_of_the_mean_size": 17.3, "mean_absolute_difference_in_changes_between_members_as_percent_of_their_mean_size": 7.7}, "PBEsol against r²SCAN+rVV10": {"on_each_member's_sign": {"agree": 3, "disagree": 0}, "on_each_pair's_order": {"agree": 3, "disagree": 0}, "mean_difference": 2.17, "mean_absolute_difference_as_percent_of_the_mean_size": 4.6, "mean_absolute_difference_in_changes_between_members_as_percent_of_their_mean_size": 50.0}, "LDA against r²SCAN+rVV10": {"on_each_member's_sign": {"agree": 3, "disagree": 0}, "on_each_pair's_order": {"agree": 3, "disagree": 0}, "mean_difference": -8.6, "mean_absolute_difference_as_percent_of_the_mean_size": 18.2, "mean_absolute_difference_in_changes_between_members_as_percent_of_their_mean_size": 11.5}, "HSE06 against r²SCAN+rVV10": {"on_each_member's_sign": {"agree": 3, "disagree": 0}, "on_each_pair's_order": {"agree": 3, "disagree": 0}, "mean_difference": 4.23, "mean_absolute_difference_as_percent_of_the_mean_size": 8.9, "mean_absolute_difference_in_changes_between_members_as_percent_of_their_mean_size": 46.2}}}, {"quantity": "the monoclinic phase's mean static permittivity", "methods_and_checks": ["DFT, for one domain at 0 K, from structures that the learned potential PET-MAD proposed. Each functional has its own relaxations. Against measurements, the static permittivity of stress-free cells in r²SCAN+rVV10 had errors of −31 to +145% (8 values) in HfO2 and its alloys and −11 to +27% (6 values) in ZrO2 and its alloys."], "members": [{"member": "n = 0 (Zr32O64)", "r²SCAN+rVV10": 19.8, "r²SCAN": 20.1, "PBEsol": 20.6, "LDA": 19.5, "HSE06": 19.2}, {"member": "n = 2 (Zr30Ce2O64)", "r²SCAN+rVV10": 20.6, "r²SCAN": 20.9, "PBEsol": 21.5, "LDA": 20.3, "HSE06": 20.0}, {"member": "n = 4 (Zr28Ce4O64)", "r²SCAN+rVV10": 21.5, "r²SCAN": 21.8, "PBEsol": 22.2, "LDA": 21.0, "HSE06": 20.8}], "agreement": {"margin": 0.2, "all methods": {"on_each_member's_sign": {"agree": 3, "disagree": 0}, "on_each_pair's_order": {"agree": 3, "disagree": 0}}, "r²SCAN against r²SCAN+rVV10": {"on_each_member's_sign": {"agree": 3, "disagree": 0}, "on_each_pair's_order": {"agree": 3, "disagree": 0}, "mean_difference": 0.3, "mean_absolute_difference_as_percent_of_the_mean_size": 1.5, "mean_absolute_difference_in_changes_between_members_as_percent_of_their_mean_size": 0.0}, "PBEsol against r²SCAN+rVV10": {"on_each_member's_sign": {"agree": 3, "disagree": 0}, "on_each_pair's_order": {"agree": 3, "disagree": 0}, "mean_difference": 0.8, "mean_absolute_difference_as_percent_of_the_mean_size": 3.9, "mean_absolute_difference_in_changes_between_members_as_percent_of_their_mean_size": 11.8}, "LDA against r²SCAN+rVV10": {"on_each_member's_sign": {"agree": 3, "disagree": 0}, "on_each_pair's_order": {"agree": 3, "disagree": 0}, "mean_difference": -0.367, "mean_absolute_difference_as_percent_of_the_mean_size": 1.8, "mean_absolute_difference_in_changes_between_members_as_percent_of_their_mean_size": 11.8}, "HSE06 against r²SCAN+rVV10": {"on_each_member's_sign": {"agree": 3, "disagree": 0}, "on_each_pair's_order": {"agree": 3, "disagree": 0}, "mean_difference": -0.633, "mean_absolute_difference_as_percent_of_the_mean_size": 3.1, "mean_absolute_difference_in_changes_between_members_as_percent_of_their_mean_size": 5.9}}}]}